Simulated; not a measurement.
{"material": "amorphous SiO₂/largely crystalline HfO₂ with an oxide layer of 50% Ag and 50% V", "family": "dipole layers between amorphous silica and largely crystalline hafnia", "design": {"dopant": "Ag", "codopant": "V", "share": 50}, "added_cations_1e14_per_cm2": {"Ag": 3.63, "V": 3.63}, "method": "Learned potentials made this structure. NEP89 quenched the two films, and PET-MAD relaxed them, and then, with every mass set to 25 u, melted the middle of the stack at 5000 K, held it at 3200 K for 4.5 ps, cooled it to 1400 K in 9 ps and then to 100 K, and relaxed it. r²SCAN at 500 eV (PAW, Γ point, dipole correction) then relaxed it for up to 12 steps, towards 0.12 eV/Å. Atoms tagged 0 stayed where the potentials put them, and those tagged 2 moved as one body. The undoped stacks' and crystalline oxides' values were calculated beforehand in the DFT code, with the same PAW files. A threshold shift is the vacuum step of a blank, which is the same stack with a layer of HfO₂, less this stack's.", "check_against_measurements": "This method missed its check: for six elements, differences between mean shifts were 0.32 V off, where 0.25 was allowed and predicting no change gives 0.44. That supports a large change's direction, and not its size. The other quantities are unchecked. No measured shift was compared for Ag. No measured shift was compared for V.", "limits": "There is no silicon channel, gate metal or fixed charge, and the layer was put at the interface by hand. The potentials have no explicit long-range electrostatics. PET-MAD's energies favour large dipoles more than r²SCAN's do, so it probably exaggerates differences between layers. The slab's free faces can set its gap. The melt's height is fixed by an assumed volume for each oxide, which the added thickness mostly repeats.", "note": "This is one small glass. Its step scatters from glass to glass by 0.6 to 1.2 V, depending on the layer, so only the mean of many is a prediction. A state's shares are as the DFT code divides it among the atoms, and another division would give other shares.", "zero_of_the_shifts": "The blank only adds HfO₂ to HfO₂, which should shift nothing, yet its vacuum step lies 0.26 ± 0.05 V from that of the stack with no layer, for an unknown cause. So the zero of these shifts is unsure by about that much, and those from the blank were mostly more negative than the measured ones.", "threshold_shift_of_all_cells_V": {"mean": -0.588, "standard_error": 0.077, "cells": 123, "mean_from_the_stack_with_no_layer": -0.32}, "r2SCAN": {"vacuum_step_hafnia_less_silica_eV": -0.286, "slab_gap_eV": 1.655, "highest_filled_state_shares": {"O": 0.4, "Si": 0.0, "Hf": 0.03, "Ag": 0.56, "V": 0.01}, "lowest_empty_state_shares": {"O": 0.26, "Si": 0.01, "Hf": 0.01, "Ag": 0.01, "V": 0.71}, "threshold_shift_V": -1.41, "largest_force_left_eV_per_angstrom": 0.075, "dopants": {"Ag": {"effective_coordination_number": 3.57, "oxygen_bond_angstrom": 2.304, "share_of_its_oxygens_on_Si": 0.21, "share_of_its_oxygens_on_Hf": 0.64}, "V": {"effective_coordination_number": 3.75, "oxygen_bond_angstrom": 1.711, "share_of_its_oxygens_on_Si": 0.2, "share_of_its_oxygens_on_Hf": 0.53}}, "Si_O_Si_bridges": 44, "oxygens_on_one_Si": 7, "O_O_bonds": 0}, "structure_from_the_learned_potentials": {"cell_angstrom": [10.5, 10.5, 29.0], "elements": "O O O O O Si Si O O O O O O O Si O O Si O O O Si Si Si Si O O Si O O O Si O Si O O O O O O O Si O O O Si O Si O O Si Si O O Si O Si O O Si Si O O O Si O Si O O Si O Si O O O O Hf Hf O Hf Hf O O O O O O O O Hf O O Hf Hf O Hf O Hf Hf O O O Hf O Hf Hf O Hf O Hf O O O O Hf O Hf Hf O Hf O Hf O Hf O O O O O O O O O O O O O O O Hf Hf Hf O O O O O Ag O O V O O Ag V Ag Ag O O V O O V O", "tags": "00010000110000011110000101110100111110010010011010111110110100111001111021121221221111122221212221111121122211212212122211121112221211222121211211111111111111111111", "positions_angstrom": [[8.595, 2.858, 5.057], [7.49, 2.323, 7.367], [4.572, 2.184, 7.652], [4.432, 6.882, 10.65], [8.938, 7.068, 8.308], [7.246, 3.088, 5.958], [4.482, 1.883, 6.062], [7.182, 4.684, 6.241], [7.734, 3.49, 11.653], [5.654, 2.432, 10.179], [0.291, 10.341, 7.722], [3.583, 8.041, 5.605], [9.866, 8.601, 6.015], [5.073, 6.066, 6.169], [10.054, 2.414, 5.659], [10.217, 4.748, 11.478], [2.404, 5.5, 11.71], [4.57, 1.937, 9.219], [3.366, 0.913, 9.516], [5.875, 2.416, 5.378], [7.478, 7.368, 6.207], [3.532, 6.531, 6.209], [8.811, 2.454, 8.289], [5.393, 8.17, 10.838], [6.568, 6.095, 6.744], [8.915, 3.696, 9.307], [2.087, 9.112, 10.155], [4.883, 4.859, 14.157], [2.935, 6.519, 7.73], [3.493, 4.657, 9.568], [10.207, 0.818, 5.321], [3.209, 9.513, 6.193], [4.699, 6.33, 13.514], [0.706, 8.888, 10.978], [0.838, 9.783, 12.316], [3.724, 3.849, 13.587], [8.973, 1.13, 9.202], [2.65, 5.409, 5.395], [6.499, 6.269, 8.365], [5.143, 4.542, 11.457], [4.184, 0.282, 5.817], [2.167, 3.931, 5.936], [1.056, 5.756, 9.477], [8.343, 9.506, 7.834], [10.048, 2.59, 7.269], [7.653, 6.827, 9.364], [5.448, 2.086, 12.736], [9.527, 10.202, 8.731], [8.102, 5.82, 10.522], [0.786, 3.398, 5.233], [3.888, 5.398, 10.974], [4.084, 2.24, 13.638], [9.969, 9.352, 10.035], [4.726, 9.339, 9.943], [0.91, 5.814, 11.103], [2.064, 4.099, 7.571], [3.297, 9.767, 9.338], [2.957, 1.313, 12.909], [1.741, 9.798, 5.597], [8.773, 4.371, 10.762], [8.673, 8.107, 7.039], [3.147, 9.31, 7.795], [0.498, 7.347, 11.443], [5.367, 8.574, 12.417], [5.232, 7.826, 13.864], [3.262, 2.797, 5.532], [2.335, 5.307, 8.642], [6.901, 7.994, 10.232], [6.874, 10.004, 16.696], [6.148, 3.412, 12.069], [6.638, 7.879, 14.622], [0.245, 10.005, 6.131], [3.97, 2.704, 23.876], [10.432, 2.584, 20.287], [9.652, 2.223, 15.95], [1.528, 2.703, 23.937], [6.366, 2.866, 18.473], [2.677, 4.453, 23.511], [9.177, 7.952, 21.922], [8.083, 8.214, 15.951], [0.089, 6.202, 22.412], [9.218, 9.708, 23.873], [2.668, 2.336, 19.974], [4.984, 4.521, 18.332], [7.641, 7.539, 17.798], [7.868, 6.204, 20.026], [4.621, 7.626, 17.95], [9.217, 2.707, 23.875], [6.776, 2.705, 23.93], [2.676, 0.952, 23.51], [6.457, 0.955, 22.112], [8.938, 0.61, 18.16], [7.923, 4.454, 23.504], [9.026, 4.411, 19.751], [1.528, 9.701, 23.935], [0.091, 2.704, 22.406], [9.18, 0.961, 21.919], [1.06, 6.045, 18.444], [8.192, 0.654, 20.034], [5.048, 9.568, 20.346], [10.418, 6.137, 20.273], [6.324, 4.272, 13.593], [2.676, 7.951, 23.512], [5.13, 6.412, 20.254], [9.059, 7.855, 19.711], [5.339, 6.205, 22.402], [6.453, 4.455, 22.113], [7.924, 7.954, 23.504], [2.696, 10.058, 19.616], [1.109, 1.029, 19.67], [3.929, 0.955, 21.925], [6.318, 0.921, 19.172], [6.777, 6.205, 23.928], [3.97, 9.707, 23.882], [4.307, 0.935, 19.75], [3.928, 7.959, 21.925], [3.743, 8.11, 19.866], [7.926, 0.955, 23.502], [1.205, 0.954, 22.121], [0.092, 9.702, 22.406], [2.601, 6.336, 19.768], [3.557, 4.286, 19.809], [9.206, 6.77, 15.312], [5.339, 2.704, 22.403], [10.454, 7.736, 18.219], [7.842, 2.763, 19.908], [7.76, 9.276, 20.048], [1.203, 4.455, 22.125], [1.53, 6.202, 23.943], [3.972, 6.205, 23.879], [4.735, 4.877, 15.754], [6.778, 9.705, 23.93], [10.365, 9.965, 20.272], [9.083, 9.987, 15.631], [9.174, 4.46, 21.92], [3.926, 4.458, 21.922], [9.218, 6.204, 23.884], [5.108, 2.87, 20.313], [1.205, 7.949, 22.124], [3.605, 3.483, 16.694], [5.338, 9.705, 22.407], [6.371, 6.199, 18.641], [2.798, 9.355, 17.002], [6.455, 7.956, 22.113], [1.751, 3.163, 15.806], [0.32, 1.941, 12.736], [4.375, 2.033, 17.882], [4.782, 0.126, 16.382], [10.227, 4.603, 18.184], [2.423, 4.347, 18.114], [1.286, 0.775, 13.168], [7.512, 4.577, 18.175], [2.254, 6.797, 16.75], [9.222, 4.644, 16.204], [3.489, 7.939, 16.586], [8.054, 5.571, 13.982], [0.504, 9.166, 16.583], [4.182, 1.973, 15.218], [4.125, 8.367, 14.941], [8.105, 0.67, 16.665], [7.147, 2.127, 16.701], [1.096, 1.215, 17.665], [0.749, 1.831, 16.101], [1.175, 0.537, 14.914]]}, "structure_after_r2SCAN": {"cell_angstrom": [10.5, 10.5, 29.0], "elements": "O O O O O Si Si O O O O O O O Si O O Si O O O Si Si Si Si O O Si O O O Si O Si O O O O O O O Si O O O Si O Si O O Si Si O O Si O Si O O Si Si O O O Si O Si O O Si O Si O O O O Hf Hf O Hf Hf O O O O O O O O Hf O O Hf Hf O Hf O Hf Hf O O O Hf O Hf Hf O Hf O Hf O O O O Hf O Hf Hf O Hf O Hf O Hf O O O O O O O O O O O O O O O Hf Hf Hf O O O O O Ag O O V O O Ag V Ag Ag O O V O O V O", "tags": "00010000110000011110000101110100111110010010011010111110110100111001111021121221221111122221212221111121122211212212122211121112221211222121211211111111111111111111", "positions_angstrom": [[8.595, 2.858, 5.057], [7.49, 2.323, 7.367], [4.572, 2.184, 7.652], [4.465, 6.855, 10.672], [8.938, 7.068, 8.308], [7.246, 3.088, 5.958], [4.482, 1.883, 6.062], [7.182, 4.684, 6.241], [7.754, 3.454, 11.605], [5.694, 2.404, 10.14], [0.291, 10.341, 7.722], [3.583, 8.041, 5.605], [9.866, 8.601, 6.015], [5.073, 6.066, 6.169], [10.054, 2.414, 5.659], [10.235, 4.731, 11.453], [2.418, 5.488, 11.708], [4.589, 1.901, 9.214], [3.378, 0.89, 9.511], [5.875, 2.416, 5.378], [7.478, 7.368, 6.207], [3.532, 6.531, 6.209], [8.811, 2.454, 8.289], [5.409, 8.154, 10.866], [6.568, 6.095, 6.744], [8.925, 3.711, 9.281], [2.075, 9.089, 10.142], [4.945, 4.804, 14.163], [2.935, 6.519, 7.73], [3.496, 4.667, 9.564], [10.207, 0.818, 5.321], [3.209, 9.513, 6.193], [4.79, 6.28, 13.523], [0.705, 8.889, 10.992], [0.844, 9.797, 12.314], [3.787, 3.798, 13.59], [8.976, 1.131, 9.198], [2.65, 5.409, 5.395], [6.499, 6.269, 8.365], [5.156, 4.497, 11.441], [4.184, 0.282, 5.817], [2.167, 3.931, 5.936], [1.062, 5.76, 9.477], [8.343, 9.506, 7.834], [10.048, 2.59, 7.269], [7.656, 6.823, 9.369], [5.491, 2.036, 12.689], [9.527, 10.202, 8.731], [8.108, 5.809, 10.513], [0.786, 3.398, 5.233], [3.908, 5.376, 10.983], [4.162, 2.19, 13.647], [9.971, 9.353, 10.034], [4.719, 9.305, 9.96], [0.923, 5.811, 11.109], [2.064, 4.099, 7.571], [3.297, 9.742, 9.349], [3.01, 1.275, 12.94], [1.741, 9.798, 5.597], [8.788, 4.366, 10.751], [8.673, 8.107, 7.039], [3.147, 9.31, 7.795], [0.502, 7.342, 11.444], [5.408, 8.544, 12.444], [5.331, 7.773, 13.892], [3.262, 2.797, 5.532], [2.335, 5.307, 8.642], [6.909, 7.992, 10.229], [7.039, 9.866, 16.771], [6.178, 3.375, 12.047], [6.765, 7.806, 14.598], [0.245, 10.005, 6.131], [4.278, 2.596, 23.936], [10.726, 2.466, 20.343], [9.896, 2.164, 16.05], [1.836, 2.595, 23.996], [6.666, 2.754, 18.518], [2.985, 4.344, 23.571], [9.485, 7.844, 21.982], [8.23, 8.102, 15.928], [0.397, 6.094, 22.472], [9.526, 9.599, 23.932], [2.992, 2.236, 20.043], [5.275, 4.399, 18.333], [7.844, 7.423, 17.767], [8.165, 6.121, 20.057], [4.854, 7.516, 18.0], [9.525, 2.599, 23.935], [7.084, 2.596, 23.989], [2.984, 0.844, 23.57], [6.765, 0.847, 22.171], [9.179, 0.464, 18.178], [8.231, 4.346, 23.563], [9.32, 4.309, 19.805], [1.836, 9.593, 23.995], [0.399, 2.596, 22.466], [9.488, 0.852, 21.978], [1.347, 5.94, 18.526], [8.508, 0.56, 20.089], [5.354, 9.453, 20.401], [10.713, 6.027, 20.343], [6.372, 4.205, 13.57], [2.984, 7.843, 23.572], [5.412, 6.244, 20.302], [9.362, 7.774, 19.806], [5.647, 6.097, 22.462], [6.761, 4.347, 22.172], [8.232, 7.845, 23.564], [3.002, 9.956, 19.687], [1.442, 0.939, 19.763], [4.237, 0.847, 21.984], [6.624, 0.819, 19.232], [7.085, 6.097, 23.988], [4.278, 9.599, 23.942], [4.621, 0.836, 19.811], [4.236, 7.85, 21.985], [4.035, 8.022, 19.924], [8.234, 0.847, 23.562], [1.513, 0.845, 22.18], [0.4, 9.594, 22.465], [2.89, 6.256, 19.84], [3.899, 4.236, 19.876], [9.32, 6.633, 15.306], [5.647, 2.596, 22.463], [10.731, 7.628, 18.294], [8.145, 2.658, 19.956], [8.062, 9.182, 20.13], [1.511, 4.347, 22.185], [1.838, 6.094, 24.003], [4.28, 6.097, 23.939], [4.871, 4.818, 15.759], [7.086, 9.597, 23.99], [10.665, 9.864, 20.323], [9.226, 9.886, 15.626], [9.482, 4.352, 21.98], [4.234, 4.35, 21.982], [9.526, 6.096, 23.944], [5.428, 2.782, 20.355], [1.513, 7.84, 22.183], [3.859, 3.384, 16.785], [5.646, 9.597, 22.466], [6.669, 6.085, 18.684], [2.95, 9.189, 17.121], [6.763, 7.847, 22.173], [1.991, 3.097, 15.903], [0.382, 1.942, 12.918], [4.668, 1.909, 17.918], [4.926, 0.03, 16.384], [10.522, 4.505, 18.247], [2.712, 4.227, 18.224], [1.348, 0.738, 13.244], [7.806, 4.466, 18.231], [2.497, 6.635, 16.809], [9.499, 4.486, 16.223], [3.688, 7.816, 16.659], [8.066, 5.395, 14.157], [0.638, 9.214, 16.802], [4.362, 1.918, 15.214], [4.258, 8.312, 14.992], [8.276, 0.518, 16.719], [7.381, 2.007, 16.713], [1.358, 1.127, 17.75], [0.984, 1.772, 16.2], [1.334, 0.468, 14.975]]}, "run_times": ["melt and quench of 2 cells with the learned potential PET-MAD, 64 runs (164 atoms): 2,254 to 5,257 s each on 4 vCPUs (AMD EPYC, Intel Xeon).", "r²SCAN relaxation, 126 runs (164 atoms): 85 to 1,202 s each on 16 vCPUs (AMD EPYC, Intel Xeon).", "HSE06 single point, 4 runs (164 atoms): 884 to 1,703 s each on 16 vCPUs (Intel Xeon)."]}